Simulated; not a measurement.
{"fragment": "IrH(PF3)4", "formula": "IrP4HF12", "covered_by": "Cl*, 8 in the cell, or 5.1 a nm²", "face": "IrSi(011)", "about": "Part of a network of reactions for the thermal atomic layer deposition of IrSi on itself. The slab was cut from the crystal at rev-vdW-DF2's lattice (a = 5.556, b = 3.295, c = 6.265 Å), and is 7.4 Å thick, with its lowest 50% of atoms held and Si outermost. In rev-vdW-DF2 it had the lowest surface energy, by only 1 to 3%, of 38 endings of 9 low-index faces that aren't polar, each in its smallest cell, at chemical potentials midway between those of the film's equilibria with its two neighbouring solids. In rev-vdW-DF2's tests of this slab with Cl, CO and an adatom, a finer k-mesh than the energies' moved an energy of adsorption by up to 0.03 eV (1.6%), and more held layers by 0.07 eV (4.1%), where the percentages are of those energies' mean size.", "method": "Plane-wave PAW DFT in our DFT code. rev-vdW-DF2 made the structures and vibrations, from starts that learned potentials proposed, and r²SCAN+rVV10, optB88-vdW and RPBE are single points on those structures. optB88-vdW is close kin to rev-vdW-DF2, so their agreement shows little. RPBE has no dispersion, so it binds large fragments too weakly, to the slab and to each other. A star marks what is adsorbed. Energies are electronic, with no zero-point energy unless they say so. PET-MAD ran with D3 dispersion. The slab is Ir48Si48, with its lowest 48 atoms held, in a cell of 1.57 nm² by 30 Å, with a dipole correction. Its k-mesh is 2×2 shifted for structures and 2×2 shifted for energies, which are extrapolated from a Gaussian smearing of 0.2 eV. Each energy had a search for lower electronic states. rev-vdW-DF2's also tested for a magnet, and the other methods have spin only where it found one. In a bond or a structure the slab's atoms are marked (s) and the layer's (l), and z is from the slab's highest atom under the layer alone. Atoms count as bonded within 1.22 times the sum of their covalent radii plus 0.1 Å, and hollows of different stacking aren't told apart. Wavenumbers are with the slab held still, so by the reduced mass the stretch of a bond to one of its atoms is too low, by up to about half where that atom is much the lighter. The layer is held still too, so the stretch of a heavy atom's bond to one of its light atoms can be several times too low. The layer's copies are spectators, and whatever the equation names is added to them. Every structure has that same count, which stay whole on the slab but are arranged anew, and its energy is taken against the layer alone, as its own search arranged it, which needn't be the lowest way. What is added can squeeze the spectators into the rest of a small cell, which can cost more than on a wide face at this coverage. Only a metal atom that is added, bare or in a complex, may bond to spectators, and not if one of its ligands is their like. Any other bond to one counts as another species, and so as another step. Whether such a layer would form, or last at a process's temperature, isn't tested here.", "the_layer_alone_in_rev-vdW-DF2": {"copies_by_their_bonds": {"Cl to 1 Si": 8}}, "known_errors": ["Against 9 binding energies of H, O and small molecules on Ru, Rh and Ir, derived from measurements, the mean absolute error was 0.33 eV (29% of the mean size) in rev-vdW-DF2, 0.49 (43%) in r²SCAN+rVV10, 0.33 (29%) in optB88-vdW and 0.29 (25%) in RPBE. In rev-vdW-DF2, all of them were too strong. RPBE's error is mostly that of NH₃ and two alkanes, which it binds too weakly or not at all. In rev-vdW-DF2, 7 differences between them of over 0.2 eV (0.61 on average) were 25% off, and 100% had the right sign. So rev-vdW-DF2 missed our pass mark (0.2 eV and 25%, with differences under 50% off and 85% right in sign). Trends between faces are barely tested. No measured case had a halogen, a precursor or a large ligand, or was on Mo or a compound.", "In all 26 whole reactions that were checked against tabulated enthalpies (of metal halides, carbonyls and RuO₄), all four methods put the way from the gaseous precursor to the film too far uphill, by a mean 1.6 to 1.9 eV a molecule (47% to 57% of the mean size). Their spread doesn't show this error, and how it's shared among the steps is unknown.", "That check is of clean faces. Among spectators only two values were checked, water's binding among O on Ru and CO's barrier to burning among O on Rh (with 0.44 of a layer, against the measured 0.5), and the mean absolute error was 0.18 eV (20% of the mean size) in rev-vdW-DF2, 0.33 (37%) in r²SCAN+rVV10, 0.18 (21%) in optB88-vdW and 0.27 (30%) in RPBE. These are too few for a pass.", "A lower arrangement may exist. A fragment that is no step's reactant has seldom had such a start.", "Of 161 random states and tops on covered faces, a search twice as long from another seed found one lower by over 0.1 eV for 29 (18%), by 1.12 eV at most, and only a higher one for 25. It found one for 1 of the 2 that had none.", "In 14 random cases with no spin in the narrower cells, VASP's r²SCAN+rVV10 gave the saddles' heights over their two ends within 0.008 eV of this program's on average (1.0% of their mean size), and 0.04 eV at worst."], "search": "The learned potential PET-MAD relaxed 56 starts, and then 32 changes to the lowest. The starts brought the free molecule down onto the layer or into a hole in it, or took its poses from the clean face, so a lower form may lie behind a barrier. Another learned potential relaxed the lowest again. DFT relaxed 4 of the proposed structures.", "reaction": "IrH(PF3)4(g) → IrH(PF3)4*", "its_energy_eV": {"covered": {"rev-vdW-DF2": -0.38, "r²SCAN+rVV10": -0.53, "optB88-vdW": -0.61, "RPBE": 0.35, "range": "0.96 eV, 205% of their mean size (0.23 eV without RPBE)", "signs": "differ, but only by RPBE's"}, "clean": {"rev-vdW-DF2": -0.95, "r²SCAN+rVV10": -1.25, "optB88-vdW": -1.18, "RPBE": 0.7}}, "rise_from_the_clean_face_eV": {"rev-vdW-DF2": 0.56, "r²SCAN+rVV10": 0.72, "optB88-vdW": 0.57, "RPBE": -0.35, "range": "1.07 eV, 195% of their mean size (0.16 eV without RPBE)", "signs": "differ, but only by RPBE's"}, "entrance": {"about": "A rough estimate of what it costs to get through the layer. PET-MAD pressed the molecule through the layer onto the slab and lifted it off in several ways, and DFT relaxed only the highest point of the lowest one or two, with the height of its centre held and springs that keep its bonds from stretching far, which can raise it. A point whose layer then moved by over 0.8 Å is passed over, so the easiest way in may be lower. It lay 3.0 Å from the slab. That is no saddle, it includes any rearranging of the layer, and the factor has no entropy. In rev-vdW-DF2 it takes 0.9 eV/Å to hold it there, so it's on a steep slope, and the top lies elsewhere. The layer moved by up to 0.3 Å in that relaxation, so a point further in may lie higher.", "above_the_free_molecule_eV": {"r²SCAN+rVV10": 0.34, "optB88-vdW": 0.52, "RPBE": 2.83, "signs": "agree"}, "°C": [200, 300, 400], "log10_Boltzmann_factor": {"rev-vdW-DF2": [-7.5, -6.2, -5.3], "r²SCAN+rVV10": [-3.6, -3.0, -2.6], "optB88-vdW": [-5.5, -4.5, -3.9], "RPBE": [-30.1, -24.9, -21.2], "range": [26.5, 21.9, 18.6], "range_without_RPBE": [3.9, 3.2, 2.7]}}, "in_rev-vdW-DF2": {"bonded": "it lies clear of the slab", "bonded_on_the_clean_face": "Ir to 1 Si; P to 1 Si", "bonds_to_the_slab_Å": "none, and the nearest contact is 4.06 Å", "own_bonds_Å": {"Ir1–P3": 2.23, "F2–P3": 1.58, "P3–F4": 1.57, "P3–F5": 1.58, "Ir1–P7": 2.23, "F6–P7": 1.58, "P7–F8": 1.58, "P7–F9": 1.58, "Ir1–P11": 2.25, "F10–P11": 1.57, "P11–F12": 1.57, "P11–F13": 1.57, "Ir1–P15": 2.23, "F14–P15": 1.58, "P15–F16": 1.58, "P15–F17": 1.58, "Ir1–H18": 1.64}, "bader_charge_e": -0.03, "bader_charges_e": {"Ir1": -0.21, "F2": -0.79, "P3": 2.46, "F4": -0.79, "F5": -0.79, "F6": -0.8, "P7": 2.45, "F8": -0.79, "F9": -0.79, "F10": -0.79, "P11": 2.45, "F12": -0.8, "F13": -0.79, "F14": -0.79, "P15": 2.45, "F16": -0.81, "F17": -0.8}, "work_function_eV": {"the_layer_alone": 6.01, "with_it": 6.07}, "wavenumbers_cm-1": "4 8 12 16 20 21 25 31 40 43 45 60 65 70 79 175 175 178 203 204 215 219 220 221 245 247 260 337 348 348 351 352 368 369 372 483 486 489 512 666 685 802 810 815 821 830 832 839 840 852 860 867 902 2067", "to_the_nearest_spectators_Å": ["F16–Cl(l) 3.19", "F12–Cl(l) 3.25", "F12–Cl(l) 3.45"], "structure_Å": "Ir1 0.00 0.00 5.83; F2 1.99 -0.81 8.33; P3 0.51 -0.89 7.81; F4 -0.18 -0.29 9.10; F5 0.25 -2.42 8.09; F6 -3.15 0.49 4.91; P7 -1.92 1.12 5.67; F8 -2.66 1.56 6.98; F9 -1.91 2.54 4.97; F10 0.17 -3.22 5.12; P11 -0.63 -1.90 4.80; F12 -0.60 -1.98 3.24; F13 -2.08 -2.45 5.04; F14 3.16 0.45 4.98; P15 1.67 0.57 4.47; F16 1.85 -0.15 3.08; F17 1.76 2.07 3.98; H18 0.46 1.37 6.60; Cl(l) 4.04 -2.22 2.03; Cl(l) 1.05 -4.53 2.06; Cl(l) -3.79 -1.43 2.04"}, "notes": ["IrH(PF3)4* is bound differently on the clean face (Ir to 1 Si; P to 1 Si), so the two faces' values are of unlike states."], "run_times": ["a search for a fragment's layers with the learned potential PET-MAD (120 atoms): 4,595 s on 16 vCPUs (AMD EPYC).", "anneals by molecular dynamics, and relaxations with a learned potential, and not DFT (104 atoms): 105 s on one shared H100.", "relaxations with a learned potential, and not DFT, 2 runs (104 to 122 atoms): 1 to 3 s each on one shared H100.", "rev-vdW-DF2 relaxation of a slab in our DFT code, 6 runs (104 to 122 atoms): 134 to 895 s each on 16 vCPUs (AMD EPYC).", "rev-vdW-DF2 single point on a slab in our DFT code, with a search for lower electronic states, 7 runs (104 to 122 atoms): 51 to 520 s each on 16 vCPUs (AMD EPYC, Intel Xeon).", "a search for a fragment's poses with the learned potential PET-MAD (114 atoms): 1,962 s on 16 vCPUs (AMD EPYC).", "a search for a fragment's poses among spectators with the learned potential PET-MAD (122 atoms): 1,602 s on 16 vCPUs (AMD EPYC).", "r²SCAN+rVV10 single point on a slab in our DFT code, with a search for lower electronic states, 4 runs (104 to 122 atoms): 236 to 347 s each on 16 vCPUs (AMD EPYC).", "optB88-vdW single point on a slab in our DFT code, with a search for lower electronic states, 4 runs (104 to 122 atoms): 62 to 130 s each on 16 vCPUs (AMD EPYC, Intel Xeon).", "RPBE single point on a slab in our DFT code, with a search for lower electronic states, 4 runs (104 to 122 atoms): 42 to 62 s each on 16 vCPUs (AMD EPYC, Intel Xeon).", "rev-vdW-DF2 force constants of an adsorbate by finite differences in our DFT code, 3 runs (122 atoms): 1,579 to 2,894 s each on 16 vCPUs (AMD EPYC, Intel Xeon).", "rev-vdW-DF2 relaxation with a molecule's height held in our DFT code, with the learned potential PET-MAD choosing the steps, 2 runs (122 atoms): 506 to 746 s each on 16 vCPUs (AMD EPYC)."]}